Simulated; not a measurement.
{"formula": "YCoP", "space_group": "P6_3/mmc", "property": "orbital make-up of the electronic states", "method": {"name": "r²SCAN, with Löwdin's projections of the states", "program": "our DFT code", "known_error": "In our tests on 61 crystals, our DFT code and VASP agreed within 0.05 eV on a centre and 1 point on a share nine times in ten, but another choice of orbitals often changes a share by 10 to 60% of itself, and typically moves a centre by 0.1 eV, or by 0.3 for an early metal's d and 0.7 for a metal's p."}, "notes": ["Our DFT code projects the states on free atoms' orbitals, made orthogonal by Löwdin's method, and our own script averages over energy, so counts and shares are approximate.", "A shell's centre is the mean energy of the middle 80% of its filled states, over all its element's atoms, and its marks are the means around their 10% and 90% points. Its count includes its share of the bonds, so a formally empty shell has one too.", "Energies are from the Fermi level, and states are counted down to −12 eV, or −17 for Y 4d and P 3p. A shell may have gaps between its marks, so its centre is a mean and needn't be a level. Weight in a distant band can pull a mark far out, and the centre too.", "Densities of states are of both spins, and are converged to about 5%, except beside narrow peaks and in dips. Those at the Fermi level are averaged over about 0.1 eV, so beside a steep edge they take in its tail.", "The rest of the states lies in shells that aren't named, such as most elements' outer s, or in no orbital, as between the atoms. Most metals' empty p shells aren't projected on, so their neighbours' counts and shares take in part of that weight.", "The d shell of Y is wide enough to take in part of the neighbours' states, so its weight in the filled states and at the Fermi level can be too high.", "The remaining notes are on the crystal's structure and ground state.", "r²SCAN puts the magnetic metals Cr, Fe and Co too low in energy beside many of their compounds, so one that has been made can seem unstable, most of all where that element is among its competing phases.", "r²SCAN can give a metal moments that are too large, or that the real one lacks, and can choose the wrong order."], "structure": {"cell": {"a": 3.79, "c": 8.136}, "sites": [["Y", "2a", 0, 0, 0], ["Co", "2c", "1/3", "2/3", 0.25], ["P", "2d", "1/3", "2/3", 0.75]], "relaxed_in": "r²SCAN", "starting_structure": "a calculated one from the Alexandria database"}, "values": {"filled_shells": {"Y 4d": {"electrons_per_atom": 2.2, "centre_eV": -2.52, "lower_mark_eV": null, "upper_mark_eV": -0.4}, "Co 3d": {"electrons_per_atom": 8.0, "centre_eV": -1.66, "lower_mark_eV": -4.0, "upper_mark_eV": -0.5}, "P 3p": {"electrons_per_atom": 3.8, "centre_eV": -4.05, "lower_mark_eV": -5.5, "upper_mark_eV": -1.6}}, "states_at_the_fermi_level_per_eV_per_atom": 0.57, "mean_states_per_eV_per_atom_in_ranges_from_the_fermi_level": {"−1.5 to 0 eV": 1.21, "−0.3 to 0 eV": 0.78, "0 to 0.3 eV": 0.48, "0 to 1.5 eV": 0.53}, "shares_at_the_fermi_level_percent": {"Co 3d": 49, "Y 4d": 27, "P 3p": 15, "the rest": 9}, "states_at_the_fermi_level_per_eV_per_atom_of_its_element": {"Y 4d": 0.45, "Co 3d": 0.84, "P 3p": 0.25}}, "ground_state": {"method": "r²SCAN", "program": "our DFT code", "energy_above_hull_meV_per_atom": 165, "magnetic_order": "antiferromagnetic"}, "notes_on_the_results": {"notes": ["Part of Y 4d lies far down, among the s bands, which pull its lower mark down to −8.2 eV, so that isn't given as a value.", "Within 1.5 eV of the Fermi level the density of states, per eV and atom and averaged over about 0.1 eV, is highest (2.31) at −1.15 eV. It stays above half of that from −1.33 to −0.93 eV. Within 1.5 eV of the Fermi level it is lowest (0.45) at +0.20 eV."]}, "run_times": {"this_property": ["Our DFT code, r²SCAN single point with density of states (6 atoms, 605 k-points, 3,200-point k-mesh for the density of states, spin-polarised): 25 s on 16 vCPUs (AMD EPYC)."]}}